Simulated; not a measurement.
{"formula": "MgIr6P4", "space_group": "P-6m2", "property": "Mössbauer parameters", "of": {"nucleus": "193Ir"}, "method": {"name": "r²SCAN", "program": "dft", "known_error": "These runs use's own PAW data, which differ from the ground state's."}, "notes": ["Spin–orbit coupling is left out, which can move the gradients at and beside Ir. In our tests it moved some heavy elements' by next to nothing, and Bi's in Bi₂Se₃ by over half."], "structure": {"cell": {"a": 7.008, "c": 3.649}, "sites": [["Mg", "1a", 0, 0, 0], ["Ir", "3j", 0.5311, 0.4689, 0], ["Ir", "3k", 0.1896, 0.8104, 0.5], ["P", "1c", "1/3", "2/3", 0], ["P", "3k", 0.8146, 0.1854, 0.5]], "relaxed_in": "r²SCAN", "starting_structure": "a calculated one from the Alexandria database"}, "values": {"sites": {"Ir1": {"isomer_shift_mm_per_s": -1.52, "quadrupole_splitting_mm_per_s": -0.34, "Vzz_1e21_V_per_m2": -2.15, "asymmetry": 0.44, "Vzz_axis": "at right angles to c (towards a neighbouring P)"}, "Ir2": {"isomer_shift_mm_per_s": -0.82, "quadrupole_splitting_mm_per_s": -1.32, "Vzz_1e21_V_per_m2": -8.52, "asymmetry": 0.2, "Vzz_axis": "at right angles to c"}}, "mean_isomer_shift_mm_per_s": -1.17}, "ground_state": {"method": "r²SCAN", "program": "dft", "energy_above_hull_meV_per_atom": 113, "magnetic_order": "none"}, "notes_on_the_results": {"notes": ["The parameters are for atoms at rest. Velocities are for the γ ray of 73 keV. The splitting has the sign of eQVzz, for the ground level's tabulated quadrupole moment Q of +751 mb (Stone, IAEA, INDC(NDS)-0833, 2021). A site's number counts its element's sites in the structure's order.", "By Löwdin's projections in the DFT code, Ir1's d orbitals hold 8.09 electrons, and dxy + dx²−y² − (dxz + dyz)/2 − dz² is +0.06, with z along the axis of Vzz; Ir2's d orbitals hold 8.20 electrons, and dxy + dx²−y² − (dxz + dyz)/2 − dz² is +0.13, with z along the axis of Vzz. These counts move charge from anions to cations, so they compare only between sites with like neighbours, and to about 0.03 electron. A positive imbalance makes Vzz more positive, but uneven p orbitals, which aren't counted, often outweigh it.", "The isomer shift is against Ir metal, from the density at the nucleus by a straight line that is fitted to the measured shifts of 7 sites. So few sites make the known error itself unsure, and five of them are complex ions, which we calculated in salts of our own choice."]}, "run_times": {"this_property": ["r²SCAN single point with electric field gradients (11 atoms, 1,377 k-points): 1.9 min on 4 vCPUs (Intel Xeon).", "r²SCAN single point with electric field gradients on a coarser k-mesh as a check (11 atoms, 686 k-points): 14 s on 4 vCPUs (AMD EPYC).", "r²SCAN single point (11 atoms, 686 k-points): 41 s on 4 vCPUs (Intel Xeon).", "Together these used 11 vCPU-minutes."]}}